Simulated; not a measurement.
{"formula": "RbTaO3", "space_group": "C2/m", "property": "point defect", "of": {"defect": "F on O's site", "site": ["O", "4i", 0.3315, 0, 0.909]}, "method": {"name": "r²SCAN supercell at one k-point, searched from several starting structures in PBEsol, corrected for its size, and set against HSE06's band edges", "program": "VASP 6.6.1, with our DFT code for the band edges and the permittivity, and pydefect 0.10.1 for the correction"}, "notes": ["Only the nearest neighbours are listed, so longer bonds may be left out. In such a compound of Ta, HSE06's gap may be too wide as well as too narrow, and the levels' depths err with it. The edges' error also passes into the formation energies of charged states, and of those with a shallow or localised carrier.", "The remaining notes are on the crystal's structure and ground state.", "In a wide-gap oxide of Ti, V, Nb, Ta, Mo or W, the gap in r²SCAN is typically 0 to 15% below the measured edge of absorption, by our tests."], "caution": "Some of these results are doubtful; see the notes after them.", "values": {"host_band_gap_eV": 5.13, "stable_charges": [1, 0], "further_charges_may_be_stable": true, "transition_levels": [{"charges": "+1/0", "above_valence_band_eV": 4.38, "below_conduction_band_eV": 0.76, "kind": "electron localised at the defect"}], "formation_energy_with_fermi_level_at_valence_band_top_eV": {"+1": -3.51, "0": 0.86}, "formation_energy_with_fermi_level_in_mid_gap_eV": -0.95, "growth_for_these_energies": {"favours_the_defect": "most", "chemical_potentials_from_elements_at_0_K_eV": {"F": -5.03, "O": -4.47}, "in_equilibrium_with": ["elemental Ta", "solid Rb₃Ta₅O₁₄ from the Materials Project", "solid Rb₂TaO₃F from our own calculations"]}, "unpaired_electrons": {"+1": 0, "0": 1}, "capture_of_a_carrier": {"charge_before": 0, "captures": "hole", "zero_phonon_line_eV": 4.37, "relaxation_energy_eV": 1.03, "mean_phonon_energy_meV": 80, "huang_rhys_factor": 12.9, "classical_barrier_to_nonradiative_capture_eV": 2.73, "emission_peak_if_radiative_eV": 3.35, "emission_width_at_300_K_eV": 0.71}}, "structure": {"cell": {"a": 9.614, "b": 8.52, "c": 8.169, "beta": 95.06}, "sites": [["Rb", "4g", 0, 0.234, 0], ["Rb", "4i", 0.3382, 0, 0.2608], ["Ta", "4h", 0, 0.1894, 0.5], ["Ta", "4i", 0.2604, 0, 0.6959], ["O", "4i", 0.1227, 0, 0.448], ["O", "4i", 0.3315, 0, 0.909], ["O", "8j", 0.1135, 0.34, 0.3977], ["O", "8j", 0.1197, 0.1672, 0.7111]], "relaxed_in": "r²SCAN", "starting_structure": "a measured one from the Crystallography Open Database"}, "ground_state": {"method": "r²SCAN", "program": "our DFT code", "energy_above_hull_meV_per_atom": 0, "magnetic_order": "none"}, "notes_on_the_results": {"notes": ["Charges from +1 to −1 were calculated, in a supercell of 60 atoms whose images lie 9.6 Å apart. There, at one mean-value k-point, away from Γ, VASP relaxed eleven defect structures with PBEsol, and then, with r²SCAN, the best at each charge that the defect held. A relaxation stops, often at its first step in the second functional, once it is predicted to gain under 4 meV more in the first or 8 meV in the second, and that gain is counted. One that runs out of steps may have up to 50 meV left. The size correction (after Kumagai and Oba) uses a static permittivity of 8 to 22 by axis. Of three sites it is on the one that is lowest at a charge of +1, by 0.06 and 0.26 eV in PBEsol. Its other charges were started only there, and on another site its levels may differ. Of the four sites that O has, only three were calculated.", "Aligned by the mean electrostatic potential, HSE06's valence-band top lies 0.73 eV below r²SCAN's, and its conduction-band bottom 0.31 eV above r²SCAN's, whose gap is 4.10 eV with the supercell's settings. These values leave out spin–orbit coupling, which narrows the ground state's gap by 0.03 eV. Unless it is said below, a deep level stays put while those edges move, so its depth changes by that edge's shift.", "At the level (+1/0) the electron is localised on a single Ta (one with 1 F and 5 O neighbours). Its energy is taken from the orbital that it fills, in the distorted cell with that orbital empty, since r²SCAN would spread it out, and moves with the conduction-band bottom from r²SCAN to HSE06. It isn't known whether the defect can turn negative, since no starting structure put a second electron into the first one's distortion.", "At a charge of +1, it has 1 Ta at 2.02 Å and 1 Rb at 2.89 Å, where O had 1 Ta at 1.81 Å and 1 Rb at 2.87 Å. At a charge of 0 the defect has the localised electron. 66% of its orbital is on one Ta, with 6% on another Ta nearby. The first Ta's 5 bonds to O, of 1.97 Å, lengthen by between 0.00 and 0.09 Å, and its bond to F, of 2.02 Å, lengthens by 0.06 Å.", "At a charge of 0 the defect can capture a hole from the valence-band top, which frees 4.37 eV. The atoms then move, by 2.9 amu^½ Å in mass-weighted distance, and give 1.03 eV to phonons, so the emission peaks at 3.35 eV. Of that relaxation, 0.39 eV is the correction for the cell's size, mostly for the ions' polarisation beyond it. The motion and its forces are only those within the cell. By the forces that set off that motion, the phonons' mean energy is 80 meV, and so the Huang–Rhys factor is 13. That makes the band 0.67 eV wide at half its height in the cold, and 0.71 eV at 300 K. The two states' parabolas cross 2.7 eV up, which is the classical barrier to capture without light. Any error in HSE06's gap passes into these energies. Stiff modes rule the phonons' mean energy, so the Huang–Rhys factor is a lower bound. The hole is taken from its band's edge, though by this method it first traps itself in this crystal, by 0.85 eV, which would lower the zero-phonon line by as much. In our tests in GaN, this method's emission peaks were 0.15 to 0.9 eV too low.", "At a charge of −1 the extra electrons spread widely from each of the search's usual starting structures that settled in PBEsol, whose conduction band lies too low. So three distorted starting structures were relaxed again at a k-point where that band lies 0.09 eV higher. None gave a settled structure with those electrons localised in the gap. A DX centre isn't ruled out.", "By this method an electron also traps itself in the perfect crystal, by 0.36 eV, so no more than the rest of its depth binds it to the defect.", "F₂ and O₂ are taken as no richer than at 1000 K and 1 bar, and all else is at 0 K. With the Fermi level less than 3.51 eV above the valence-band top its energy is below zero, so it would form until it had pushed the Fermi level back."], "on_the_method": {"known_error": "Twenty donors' levels were 0.15 eV from measured ones on average, but the seven deeper than 0.1 eV were 0.4 off and the worst 1.4; formation energies were 0.5 eV off for Schottky and Frenkel pairs, nearly all in halides, and a like calculation of neutral oxygen vacancies was 0.8 eV off."}}, "run_times": {"this_property": ["Our DFT code, r²SCAN single point (20 atoms, 32 k-points): 14 s on 4 vCPUs (Intel Xeon 6975P-C).", "Our DFT code, HSE06 single point with band energies (20 atoms, 18 k-points, bands at 4 k-points): 80 s on 16 vCPUs (AMD EPYC).", "Our DFT code, r²SCAN single point with band energies (20 atoms, 75 k-points, bands at 4 k-points): 17 s on 4 vCPUs (Intel Xeon Platinum 8488C).", "Our DFT code, r²SCAN DFPT Γ-point phonons, permittivity and Born charges with their ground state (20 atoms, 32 k-points, further k-points of its own for the field's response): 31 s on 16 vCPUs (AMD EPYC).", "pydefect, finite-size charge corrections, 13 runs: 2 to 3 s each on 4 vCPUs (AMD EPYC), summing to 36 s.", "Its runs, timed or not, include those on the perfect crystal, and any on an element, but not those behind its hull of competing phases."]}}